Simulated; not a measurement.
{"formula": "Sr3Ca7Ag4", "space_group": "C2/m", "property": "orbital make-up of the electronic states", "method": {"name": "r²SCAN, with Löwdin's projections of the states", "program": "our DFT code", "known_error": "In our tests on 61 crystals, our DFT code and VASP agreed within 0.05 eV on a centre and 1 point on a share nine times in ten, but another choice of orbitals often changes a share by 10 to 60% of itself, and typically moves a centre by 0.1 eV, or by 0.3 for an early metal's d and 0.7 for a metal's p."}, "notes": ["Our DFT code projects the states on free atoms' orbitals, made orthogonal by Löwdin's method, and our own script averages over energy, so counts and shares are approximate.", "A shell's centre is the mean energy of the middle 80% of its filled states, over all its element's atoms, and its marks are the means around their 10% and 90% points. Its count includes its share of the bonds, so a formally empty shell has one too.", "Energies are from the Fermi level, and states are counted down to −12 eV. A shell may have gaps between its marks, so its centre is a mean and needn't be a level. Weight in a distant band can pull a mark far out, and the centre too.", "Densities of states are of both spins, and are converged to about 5%, except beside narrow peaks and in dips. Those at the Fermi level are averaged over about 0.1 eV, so beside a steep edge they take in its tail.", "The rest of the states lies in shells that aren't named, such as most elements' outer s, or in no orbital, as between the atoms. Most metals' empty p shells aren't projected on, so their neighbours' counts and shares take in part of that weight.", "The empty d shells of Sr and Ca are projected on for the shares, and not for the counts.", "The d shells of Sr and Ca are wide enough to take in part of the neighbours' states, so their weight at the Fermi level can be too high."], "caution": "The crystal's structure or ground state is in some doubt; see the notes after the results.", "values": {"filled_shells": {"Ag 4d": {"electrons_per_atom": 9.9, "centre_eV": -5.0, "lower_mark_eV": -5.2, "upper_mark_eV": -4.8}}, "states_at_the_fermi_level_per_eV_per_atom": 0.83, "mean_states_per_eV_per_atom_in_ranges_from_the_fermi_level": {"−1.5 to 0 eV": 0.55, "−0.3 to 0 eV": 0.69, "0 to 0.3 eV": 0.91, "0 to 1.5 eV": 1.11}, "shares_at_the_fermi_level_percent": {"Ca 3d": 41, "Sr 4d": 21, "Ag 4d": 1, "the rest": 37}, "states_at_the_fermi_level_per_eV_per_atom_of_its_element": {"Sr 4d": 0.83, "Ca 3d": 0.68, "Ag 4d": 0.022}}, "structure": {"cell": {"a": 20.526, "b": 4.26, "c": 13.252, "beta": 121.3}, "sites": [["Sr", "2a", 0, 0, 0], ["Sr", "4i", 0.3039, 0, 0.3029], ["Ca", "2c", 0, 0, 0.5], ["Ca", "4i", 0.1624, 0, 0.4055], ["Ca", "4i", 0.3174, 0, 0.9796], ["Ca", "4i", 0.5062, 0, 0.7417], ["Ag", "4i", 0.1314, 0, 0.818], ["Ag", "4i", 0.3585, 0, 0.7796]], "relaxed_in": "r²SCAN", "starting_structure": "a calculated one from the Alexandria database"}, "ground_state": {"method": "r²SCAN", "program": "our DFT code", "energy_above_hull_meV_per_atom": 51, "magnetic_order": "none"}, "notes_on_the_results": {"notes": ["Within 1.5 eV of the Fermi level the density of states, per eV and atom and averaged over about 0.1 eV, is highest (1.25) at +1.00 eV. Within 1.5 eV of the Fermi level it is lowest (0.44) at the lower end of that range.", "The remaining notes are on the crystal's structure and ground state.", "The crystal's relaxation moved far from the starting structure."]}, "run_times": {"this_property": ["Our DFT code, r²SCAN single point with density of states, 2 runs (14 atoms, 9×9×9 k-mesh, 16×16×16 k-mesh for the density of states): 6.2 to 8.2 min each on 16 vCPUs (AMD EPYC).", "Of these, the runs added for the analysis of the shells (methods run: r²SCAN) used 99 vCPU-minutes.", "Of these, the runs added for the analysis of the Fermi level (methods run: r²SCAN) used 2.2 vCPU-hours.", "A calculation may also rest on runs that weren't added for it."]}}